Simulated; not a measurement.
{"formula": "GeTe", "space_group": "Fm-3m", "property": "relaxed structure and ground state", "method": {"name": "B3LYP", "program": "dft", "in_general": "The crystal is relaxed with density functional theory in a plane-wave PAW code, using B3LYP, a hybrid functional that was fitted to molecules, with a fifth of exact exchange, with spin. DFT starts from a learned potential's guess (PET-MAD or PET-OMat) where that lies near the starting structure, and from the starting structure too where the guess goes far. A few collinear magnetic orders are tried wherever a moment survives, and the relaxation keeps the starting symmetry unless such an order lowers it. All this is at 0 K, for perfectly ordered crystals, without zero-point energy, spin–orbit coupling, a Hubbard U or long-range dispersion forces. Here r²SCAN relaxes each crystal first and searches its magnetic orders. B3LYP then relaxes it again on a coarser k-mesh, and its energy is corrected to the usual mesh by the change that r²SCAN shows between the two. In HSE06, where we tested it, that leaves an error of about 2 meV per atom in an insulator, and up to 20 in a metal. Where both functionals give a crystal no moments and a gap of over 0.15 eV, and r²SCAN shows that the coarser mesh displaces its structure, that is corrected in the same way.", "caveats": ["Spin–orbit coupling, which is left out, may narrow this gap. In our tests on 257 tellurides, pooled over methods from PBE and r²SCAN to hybrids and G₀W₀, it took 0.2 eV off the gap in the median, and up to 0.6.", "At room temperature the crystal is rhombohedral, so a measurement may be of that form and not of this one."]}, "values": {"volume_Å3_per_atom": 28.86, "density_g_per_cm3": 5.76, "formation_energy_eV_per_atom": 0.034, "band_gap_eV": 1.22, "least_direct_gap_eV": 1.22, "magnetic_order": "none"}, "structure": {"cell": {"a": 6.135}, "sites": [["Ge", "4a", 0, 0, 0], ["Te", "4b", 0.5, 0.5, 0.5]], "relaxed_in": "B3LYP", "starting_structure": "a calculated one from the Materials Project", "before_relaxation": {"space_group": "Fm-3m", "cell": {"a": 6.009}, "sites": [["Ge", "4a", 0, 0, 0], ["Te", "4b", 0.5, 0.5, 0.5]]}}, "notes_on_the_results": {"notes": ["Relaxed GeTe: space group Fm-3m, 2 atoms in the primitive cell, 28.86 Å³ per atom, 5.76 g/cm³", "Neighbours: Ge has 6 Te at 3.07 Å [GeTe₆ octahedron]. Te has 6 Ge at 3.07 Å.", "Formation energy: 0.034 eV per atom, from Ge (space group Fd-3m) and trigonal Te (space group P3_121).", "Magnetism: no moments.", "r²SCAN had relaxed the crystal to 26.68 Å³ per atom.", "Band gap (B3LYP): 1.22 eV, direct, at L. Spin–orbit coupling, which is left out, may narrow this gap. In our tests on 257 tellurides, pooled over methods from PBE and r²SCAN to hybrids and G₀W₀, it took 0.2 eV off the gap in the median, and up to 0.6. On this structure r²SCAN's gap is 0.48 eV, and direct."]}, "run_times": {"this_calculation": ["r²SCAN single point, 4 runs (2 atoms): from 1 s (5×5×5 k-mesh) to 7 s (6×6×6 k-mesh, spin-polarised) on 4 vCPUs, summing to 14 s.", "r²SCAN relaxation (2 atoms, 7×7×7 k-mesh, 4 steps): 5 s on 4 vCPUs (Intel Xeon).", "B3LYP relaxation (2 atoms, 5×5×5 k-mesh, 5 steps): 20 s on 16 vCPUs (AMD EPYC).", "r²SCAN single point with band energies, 6 runs (2 atoms, 7×7×7 k-mesh): from 1 s (bands at 18 k-points) to 2 s (bands at 11 k-points) on 4 vCPUs, summing to 9 s.", "B3LYP single point (2 atoms, 6×6×6 k-mesh): 3 s on 16 vCPUs (AMD EPYC).", "B3LYP single point with band energies (2 atoms, 6×6×6 k-mesh, bands at 3 k-points): 10 s on 16 vCPUs (Intel Xeon).", "Together these used 11 vCPU-minutes."]}}